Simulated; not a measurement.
{"formula": "PbTcCl6", "space_group": "C2/m", "property": "band gap", "method": {"name": "HSE06, without phonons or spin–orbit coupling", "program": "dft", "known_error": "In our one test on a magnet of a 4d or 5d metal HSE06's gap was about 2 eV wider than the measured one, and in 44 magnetic insulators of 3d metals it missed by 0.7 eV on average."}, "notes": ["Whether the gap is direct is judged in the zone of the magnetic cell, which is twice as large as the crystal's primitive cell and folds its bands.", "Excitations within a partly filled d shell can absorb light far below this gap.", "Spin–orbit coupling, which is left out, may change this gap.", "The remaining notes are on the crystal's structure and ground state.", "r²SCAN+rVV10 can choose the wrong magnetic order, or give one to a crystal that really has none."], "values": {"band_gap_eV": 2.82, "gap_type": "indirect", "least_direct_gap_eV": 2.89, "band_gap_with_spin_orbit_eV": null}, "structure": {"cell": {"a": 7.887, "b": 9.045, "c": 7.314, "beta": 120.19}, "sites": [["Pb", "2a", 0, 0, 0], ["Tc", "2c", 0, 0, 0.5], ["Cl", "4i", 0.2775, 0, 0.4608], ["Cl", "8j", 0.1389, 0.182, 0.7675]], "relaxed_in": "r²SCAN+rVV10", "starting_structure": "a calculated one from the Alexandria database"}, "ground_state": {"method": "r²SCAN+rVV10", "program": "dft", "energy_above_hull_meV_per_atom": 46, "band_gap_eV": 1.83, "band_gap_with_spin_orbit_eV": 1.79, "magnetic_order": "antiferromagnetic"}, "notes_on_the_results": {"notes": ["HSE06 with spin–orbit coupling isn't set up here for magnets. The change that the coupling makes in r²SCAN+rVV10 would leave a gap of 2.77 eV, but what it does to this partly filled shell there needn't hold in HSE06."]}, "run_times": {"this_property": ["HSE06 single point with band energies (16 atoms, 18 k-points, bands at 6 k-points, spin-polarised): 94 s on 16 vCPUs (Intel Xeon)."]}}